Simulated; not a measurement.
{"formula": "SrUO4", "space_group": "R-3m", "property": "infrared spectrum", "method": {"name": "r²SCAN, from the harmonic vibrations at Γ and the Born charges", "program": "dft", "known_error": "In our tests of r²SCAN on 200 measured infrared and Raman lines of 41 crystals, half of the frequencies were within 1.6% and nine in ten within 7%, soft ones worst, but no intensity was compared with a measurement."}, "notes": ["By symmetry, the optical modes are 2A1g + 2Eg, seen in Raman spectra alone; and 3A2u + 3Eu, seen in infrared spectra alone.", "Only a few kinds of bond are examined in naming a mode's motion, so it may also stretch others.", "The lines are at their harmonic, transverse frequencies. Stability away from Γ wasn't calculated. Intensities are areas, averaged over directions and for a mole of the formula as it's written. A relative one has the largest as 100, and is null where symmetry forbids the line. Brackets give the direction of the field that is absorbed. Only the main shares of the kinetic energy are given.", "In our test on UO₂F₂, two programs' U–O stretches differed by 5 to 7%.", "The values leave out spin–orbit coupling.", "The remaining notes are on the crystal's structure and ground state.", "Where empty 5f levels set the gap, that in r²SCAN can be far narrower than a hybrid functional's, and we haven't tested it against measurement.", "With spin–orbit coupling a gap in r²SCAN is usually too narrow, so it needn't be nearer the real one than the gap without."], "structure": {"cell": {"a": 3.921, "c": 18.556}, "sites": [["Sr", "3a", 0, 0, 0], ["U", "3b", 0, 0, 0.5], ["O", "6c", 0, 0, 0.1402], ["O", "6c", 0, 0, 0.3938]], "relaxed_in": "r²SCAN", "starting_structure": "a calculated one from the Materials Project"}, "values": {"infrared_active_lines": 6, "strongest_line_cm-1": 277, "its_intensity_km_per_mol": 3947, "total_intensity_km_per_mol": 6069, "highest_polar_longitudinal_frequency_cm-1": 751, "lines": [{"frequency_cm-1": 126, "symmetry": "Eu (⊥ c)", "relative_intensity": 0, "raman_active": false, "kinetic_energy": "Sr 68%, U 30%"}, {"frequency_cm-1": 183, "symmetry": "A2u (∥ c)", "relative_intensity": 6, "raman_active": false, "kinetic_energy": "Sr 76%"}, {"frequency_cm-1": 277, "symmetry": "Eu (⊥ c)", "relative_intensity": 100, "raman_active": false, "kinetic_energy": "O 84%", "motion": "stretches U–O"}, {"frequency_cm-1": 342, "symmetry": "Eg", "relative_intensity": null, "raman_active": true, "kinetic_energy": "O 100%"}, {"frequency_cm-1": 362, "symmetry": "A1g", "relative_intensity": null, "raman_active": true, "kinetic_energy": "O 100%"}, {"frequency_cm-1": 372, "symmetry": "Eu (⊥ c)", "relative_intensity": 1, "raman_active": false, "kinetic_energy": "O 97%"}, {"frequency_cm-1": 379, "symmetry": "A2u (∥ c)", "relative_intensity": 0, "raman_active": false, "kinetic_energy": "O 88%"}, {"frequency_cm-1": 508, "symmetry": "Eg", "relative_intensity": null, "raman_active": true, "kinetic_energy": "O 100%", "motion": "stretches U–O"}, {"frequency_cm-1": 551, "symmetry": "A2u (∥ c)", "relative_intensity": 45, "raman_active": false, "kinetic_energy": "O 85%", "motion": "stretches U–O"}, {"frequency_cm-1": 688, "symmetry": "A1g", "relative_intensity": null, "raman_active": true, "kinetic_energy": "O 100%", "motion": "stretches U–O"}]}, "ground_state": {"method": "r²SCAN", "program": "dft", "energy_above_hull_meV_per_atom": 0, "magnetic_order": "none"}, "notes_on_the_results": {"notes": ["The Born charges, as means over directions and each element's atoms, are 2.73 for Sr, 6.88 for U and −2.40 for O. A line's dipole needn't follow from the mean Born charges, since their principal values run from 2.28 to 3.63 for Sr and from −3.68 to −0.96 for O."]}, "run_times": {"this_property": ["r²SCAN DFPT Γ-point phonons, permittivity and Born charges with their ground state (6 atoms, 196 k-points, 256-point k-mesh for the field's response in a reduced basis, 576-point k-mesh for the sum of the electric susceptibility): 91 s on 16 vCPUs (AMD EPYC)."]}}